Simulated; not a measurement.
{"formula": "HfRhPdCu", "space_group": "F-43m", "property": "orbital make-up of the electronic states", "method": {"name": "r²SCAN, with Löwdin's projections of the states", "program": "our DFT code", "known_error": "In our tests on 61 crystals, our DFT code and VASP agreed within 0.05 eV on a centre and 1 point on a share nine times in ten, but another choice of orbitals often changes a share by 10 to 60% of itself, and typically moves a centre by 0.1 eV, or by 0.3 for an early metal's d and 0.7 for a metal's p."}, "notes": ["Our DFT code projects the states on free atoms' orbitals, made orthogonal by Löwdin's method, and our own script averages over energy, so counts and shares are approximate.", "A shell's centre is the mean energy of the middle 80% of its filled states, over all its element's atoms, and its marks are the means around their 10% and 90% points. Its count includes its share of the bonds, so a formally empty shell has one too.", "Energies are from the Fermi level, and states are counted down to −12 eV, or −17 for Hf 5d. A shell may have gaps between its marks, so its centre is a mean and needn't be a level. Weight in a distant band can pull a mark far out, and the centre too.", "Densities of states are of both spins, and are converged to about 5%, except beside narrow peaks and in dips. Those at the Fermi level are averaged over about 0.1 eV, so beside a steep edge they take in its tail.", "The rest of the states lies in shells that aren't named, such as most elements' outer s, or in no orbital, as between the atoms. Most metals' empty p shells aren't projected on, so their neighbours' counts and shares take in part of that weight.", "These states are calculated without spin–orbit coupling, which would split Hf 5d."], "caution": "The crystal's structure or ground state is in some doubt; see the notes after the results.", "structure": {"cell": {"a": 6.229}, "sites": [["Hf", "4a", 0, 0, 0], ["Rh", "4c", 0.25, 0.25, 0.25], ["Pd", "4d", 0.75, 0.75, 0.75], ["Cu", "4b", 0.5, 0.5, 0.5]], "relaxed_in": "r²SCAN", "starting_structure": "a calculated one from the Alexandria database"}, "values": {"filled_shells": {"Hf 5d": {"electrons_per_atom": 2.8, "centre_eV": -3.52, "lower_mark_eV": -5.6, "upper_mark_eV": -0.8}, "Rh 4d": {"electrons_per_atom": 8.4, "centre_eV": -2.96, "lower_mark_eV": -5.0, "upper_mark_eV": -1.5}, "Pd 4d": {"electrons_per_atom": 9.2, "centre_eV": -4.22, "lower_mark_eV": -5.5, "upper_mark_eV": -2.2}, "Cu 3d": {"electrons_per_atom": 9.7, "centre_eV": -2.74, "lower_mark_eV": -4.4, "upper_mark_eV": -1.6}}, "states_at_the_fermi_level_per_eV_per_atom": 0.5, "mean_states_per_eV_per_atom_in_ranges_from_the_fermi_level": {"−1.5 to 0 eV": 0.44, "−0.3 to 0 eV": 0.21, "0 to 0.3 eV": 0.74, "0 to 1.5 eV": 0.6}, "shares_at_the_fermi_level_percent": {"Hf 5d": 33, "Rh 4d": 18, "Pd 4d": 12, "Cu 3d": 5, "the rest": 31}, "states_at_the_fermi_level_per_eV_per_atom_of_its_element": {"Hf 5d": 0.66, "Rh 4d": 0.37, "Pd 4d": 0.24, "Cu 3d": 0.097}}, "ground_state": {"method": "r²SCAN", "program": "our DFT code", "energy_above_hull_meV_per_atom": 91, "magnetic_order": "none"}, "notes_on_the_results": {"notes": ["Within 1.5 eV of the Fermi level the density of states, per eV and atom and averaged over about 0.1 eV, is highest (1.40) at the lower end of that range. Within 1.5 eV of the Fermi level it is lowest (0.15) at −0.25 eV.", "The remaining notes are on the crystal's structure and ground state.", "The crystal lies 91 meV per atom above another structure of this formula, one from Alexandria in space group Pmmm."]}, "run_times": {"this_property": ["Our DFT code, r²SCAN single point with density of states (4 atoms, 10×10×10 k-mesh, 18×18×18 k-mesh for the density of states): 47 s on 4 vCPUs (Intel Xeon)."]}}